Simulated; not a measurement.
{"formula": "Ca2AuSb", "space_group": "P4/mmm", "property": "plasma frequency and Fermi velocity", "method": {"name": "r²SCAN+rVV10", "program": "The DFT code and BoltzTraP2 26.3.1", "known_error": "In our tests on 28 metals, its plasma frequencies missed the measured ones by 13% in the median and were mostly too high, most of all in the magnets Fe and FeSn, at 1.7 and 2.6 times the measured."}, "notes": ["BoltzTraP2 interpolated the bands from 195 irreducible k-points. The sums over the Fermi surface are at 300 K, without spin–orbit coupling. The plasma frequency is Drude's, unscreened. All electrons are taken to have one mean free path λ, which isn't calculated. Correlations that make electrons heavier are left out."], "values": {"plasma_frequency_eV": 4.08, "rms_fermi_velocity_1e5_m_per_s": 7.68, "resistivity_times_mean_free_path_1e-16_ohm_m2": 24.0, "lowest_plasma_frequency_eV": 2.27, "highest_plasma_frequency_eV": 6.29, "resistivity_times_mean_free_path_along_best_axis_1e-16_ohm_m2": 10.4, "resistivity_times_mean_free_path_along_worst_axis_1e-16_ohm_m2": 68.8}, "structure": {"cell": {"a": 5.235, "c": 3.747}, "sites": [["Ca", "2e", 0, 0.5, 0.5], ["Au", "1a", 0, 0, 0], ["Sb", "1c", 0.5, 0.5, 0]], "relaxed_in": "r²SCAN+rVV10", "starting_structure": "a calculated one from the Alexandria database"}, "ground_state": {"method": "r²SCAN+rVV10", "program": "dft", "energy_above_hull_meV_per_atom": 117, "magnetic_order": "none"}, "notes_on_the_results": {"notes": ["The plasma frequency is 2.27 eV in the ab plane and 6.29 along c, with a root mean square of 4.08. On their own k-mesh, these sums have 0.28 states per eV and atom at the Fermi level.", "The resistivity times λ is 68.8 × 10⁻¹⁶ Ω m² in the ab plane and 10.4 along c, with a harmonic mean of 24.0.", "The remaining notes are on the crystal's structure and ground state.", "The crystal's relaxation began in space group P4mm with 4 atoms in the primitive cell, and ended within 0.03 Å of the higher symmetry of space group P4/mmm.", "Another structure of this formula, one from our own calculations in space group P2_1/m, lies 116 meV per atom below the crystal."]}, "run_times": {"this_property": ["r²SCAN+rVV10 single point with band energies, 3 runs (4 atoms, 432 k-points): from 22 s (bands at 320 k-points) to 35 s (bands at 195 k-points) on 4 vCPUs (Intel Xeon), summing to 82 s.", "BoltzTraP2, band interpolation and Boltzmann transport, 2 runs (4 atoms, 2 bands): 7 s (80 irreducible k-points) and 7 s (195 irreducible k-points) on 4 vCPUs (AMD EPYC).", "Together these used 6.4 vCPU-minutes."]}}